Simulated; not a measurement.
{"formula": "ZnTe", "space_group": "P6_3mc", "property": "point defect", "of": {"defect": "Te vacancy", "site": ["Te", "2b", "1/3", "2/3", 0.8438]}, "method": {"name": "DD-RSH-CAM supercell at one k-point, with the atoms held where r²SCAN+rVV10 left them after a search in PBEsol, and corrected for its size", "program": "VASP 6.6.1, with our DFT code for the band gap and the permittivities, and pydefect 0.10.1 for the correction", "known_error": "Seven anion vacancies' levels were 0.2 eV from measured ones on average."}, "notes": ["Charges from +2 to −2 were calculated, in a supercell of 112 atoms whose images lie 11.4 Å apart. There, at one mean-value k-point, away from Γ, VASP relaxed 15 defect structures with PBEsol, and then, with r²SCAN+rVV10, the best at each charge that the defect held. A relaxation stops, often at its first step in the second functional, once it is predicted to gain under 4 meV more in the first or 8 meV in the second, and that gain is counted. One that runs out of steps may have up to 50 meV left. The size correction (after Kumagai and Oba) uses a static permittivity of 10.2 to 10.3 by axis. Of three sites it is on the one that is lowest at a charge of +2, by 0.03 and 0.06 eV in PBEsol. Its other charges were started only there, and on another site its levels may differ. Of the four sites that Te has, only three were calculated.", "Only the nearest neighbours are listed, so longer bonds may be left out.", "The remaining notes are on the crystal's structure and ground state.", "A crystal with this formula and space group has been made, but this one began from another, predicted structure, and needn't have the same arrangement of atoms.", "The gap in r²SCAN+rVV10 is typically 20 to 30% too narrow, by our tests.", "With spin–orbit coupling a gap in r²SCAN+rVV10 is usually too narrow, so it needn't be nearer the real one than the gap without."], "caution": "Some of these results are doubtful; see the notes after them.", "values": {"host_band_gap_eV": 2.81, "stable_charges": [2, 0, -2], "further_charges_may_be_stable": true, "transition_levels": [{"charges": "+2/0", "above_valence_band_eV": 0.92, "below_conduction_band_eV": 1.89}, {"charges": "0/-2", "above_valence_band_eV": 1.87, "below_conduction_band_eV": 0.95}]}, "structure": {"cell": {"a": 4.297, "c": 28.127}, "sites": [["Zn", "2a", 0, 0, 0], ["Zn", "2b", "1/3", "2/3", 0.1248], ["Zn", "2b", "1/3", "2/3", 0.3752], ["Zn", "2b", "1/3", "2/3", 0.7499], ["Te", "2a", 0, 0, 0.0936], ["Te", "2b", "1/3", "2/3", 0.2184], ["Te", "2b", "1/3", "2/3", 0.4687], ["Te", "2b", "1/3", "2/3", 0.8438]], "relaxed_in": "r²SCAN+rVV10", "starting_structure": "a guess, made by putting other elements into another crystal's structure, and relaxing or resizing it with learned potentials"}, "ground_state": {"method": "r²SCAN+rVV10", "program": "our DFT code", "energy_above_hull_meV_per_atom": 0, "magnetic_order": "none"}, "notes_on_the_results": {"notes": ["VASP then ran DD-RSH-CAM on five of the defect's structures and on the perfect cell, with the atoms held. Those are the states that were stable in r²SCAN or might become so, and the hybrid hasn't tested any other charge. The valence-band top is the perfect cell's highest level, moved by r²SCAN's step from its k-point to the true top, and the gap of 2.8 eV is DD-RSH-CAM's by our DFT code. These values leave out spin–orbit coupling, which narrows the ground state's gap by 0.27 eV. DD-RSH-CAM's share of exact exchange falls from 100% at short range to 13% at long range, which is the inverse of the crystal's electronic permittivity, and is half way between at 0.4 Å.", "As the Fermi level rises through the gap, the defect's charge goes from +2 to 0, then −2. (+2/0) lies 0.92 eV above the valence-band top and 1.89 eV below the conduction-band bottom. It takes more than one electron at once (negative U), and there the charge +1 lies 0.43 eV higher. (0/−2) lies 1.87 eV above the valence-band top and 0.95 eV below the conduction-band bottom. It takes more than one electron at once (negative U), and there the charge −1 lies 0.32 eV higher.", "Counting from the valence-band top, the study from r²SCAN+rVV10's energies, in HSE06's gap of 2.3 eV, has (+2/0) at 0.81 eV; (0/−2) at 1.47 eV. That puts (+2/0) 1.52 eV and (0/−2) 0.85 eV below HSE06's conduction-band bottom.", "At a charge of +2, its 4 nearest Zn (at first 2.64 Å away) move about 0.6 Å outwards. At a charge of 0, one Zn atom nearby moves 1.0 Å towards the site, and then has 1 Zn at 2.53 Å and 2 Te at 2.77 Å, while 2 other Zn atoms move 0.5 to 0.8 Å. At a charge of −2, one Zn atom nearby moves 1.3 Å towards the site, and then has 1 Zn at 2.45 Å and 2 Te at 2.79 to 2.84 Å, while 2 other Zn atoms move 0.9 to 1.0 Å towards the site.", "The study in r²SCAN has these doubts, which the hybrid hasn't tested. With the Fermi level at the conduction-band bottom, Zn on Te's site and a distant vacancy of Zn together cost 0.7 eV less, so there this vacancy may turn into such a pair.", "Another form of this crystal is 1 meV per atom lower, so this one may be unstable to a distortion that this supercell can't hold."]}, "run_times": {"this_property": ["Our DFT code, r²SCAN DFPT permittivity and Born charges with their ground state (16 atoms, 49 k-points, 200-point k-mesh for the density and further k-points of its own for the field's response): 2.0 min on 16 vCPUs (AMD EPYC).", "Our DFT code, RPA@r²SCAN dielectric matrix at one q-point with its ground state (16 atoms, 4 k-points, 1,876 empty bands, 150 eV screening cutoff): 1.9 min on 16 vCPUs (Intel Xeon).", "Our DFT code, DD-RSH-CAM single point (16 atoms, 27 k-points): 1.7 min on 16 vCPUs (Intel Xeon).", "Our DFT code, DD-RSH-CAM's screened stand-in single point with band energies (16 atoms, 27 k-points, bands at 1 k-point): 3.0 min on 16 vCPUs (Intel Xeon).", "Our DFT code, r²SCAN single point, 2 runs (16 atoms): 14 s (27 k-points) and 42 s (162 k-points) on 4 vCPUs (AMD EPYC).", "Our DFT code, r²SCAN single point with band energies (16 atoms, 27 k-points, bands at 32 k-points): 18 s on 16 vCPUs (AMD EPYC).", "Our DFT code, r²SCAN single point with band energies (16 atoms, 27 k-points, bands at 3 k-points): 12 s on 4 vCPUs (AMD EPYC).", "Our DFT code, HSE06 single point with band energies (16 atoms, 27 k-points, bands at 1 k-point): 2.3 min on 16 vCPUs (Intel Xeon).", "Our DFT code, r²SCAN single point with band energies (16 atoms, 49 k-points, bands at 4 k-points): 15 s on 4 vCPUs (Intel Xeon).", "Our DFT code, r²SCAN DFPT Γ-point phonons, permittivity and Born charges with their ground state (16 atoms, 49 k-points, 200-point k-mesh for the density and further k-points of its own for the field's response): 2.6 min on 16 vCPUs (Intel Xeon).", "pydefect, finite-size charge corrections, 20 runs: 2 to 4 s each on 4 vCPUs, summing to 52 s.", "Its runs, timed or not, include those on the perfect crystal, and the semilocal search for the defect's structures."]}}